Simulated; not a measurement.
{"subject": "A step of wet etching: the Si–O bond of Si(CH=CH₂)(CH₃)₂–OSiH₃, attacked in water by HF with H₃O⁺, with 3 further water molecules", "context": "The cluster is a free molecule that stands for one site of a silylated oxide or low-k film, with no lattice to hold it. The etchant is met in acidified HF. Clusters and etchants are crossed systematically, so this needn't be a workable etch, and one step's rate isn't a film's etch rate.", "cluster_smiles": "C=C[Si:1](C)(C)[O:2][SiH3]", "etchant_smiles": "[FH:3].[OH3+]", "numbered_atoms": "1 is the centre, 2 leaves it, and 3 or an atom like it attacks. Protons on N, O, S and halogens are free to move, so the names are of the starting forms.", "total_charge": 1, "method": {"search": "A learned potential (OrbMol-v2), with a correction for the solvent that we fitted to DFT, searched at random for the complexes, intermediates and saddles, with protons passing directly or by way of the other molecules. It kept only paths on which the named etchant breaks the named bond, though a water may bind the centre too, and which leave the cluster's other bonds whole. So an attack by another of the molecules, on another bond or on a capping group may be faster. Most of that search ran on a quicker network that we taught to copy the potential, which then refined the lowest. All structures are closed shells, so no path by way of radicals, or of the solid's own electrons and holes, was searched.", "structures_and_vibrations": "B3LYP-D4 in PySCF, in a C-PCM continuum of water with SMD's radii (but at least 2 Å for metals), then converged the lowest candidates, followed each saddle downhill to both its ends by relaxations in short steps, and gave the vibrations, by differences of its forces. Its basis is def2-SVP on H to F, and def2-TZVP on heavier atoms without the main groups' f functions, with diffuse functions on N, chalcogens and halogens. Every structure, vibration and energy here is from DFT or beyond. ", "energies": "Final energies are single points by PySCF, in the def2-TZVPD basis with density fitting, in SMD's continuum of water at 25 °C, with SMD18's radii for Br and I and at least 2 Å for each metal. Elements past Kr have def2's scalar-relativistic core potentials, and there is no other relativity, no spin–orbit coupling and no counterpoise correction. The second continuum is C-PCM, with 1.2 times the van der Waals radii (1.32 Å for H, and at least 2.4 Å for metals) and no surface tensions. The values in a vacuum are on the same structures. There most ions with two or more negative charges don't bind their last electrons, which only the basis holds in. CCSD(T) is a composite estimate of its basis limit in a vacuum, with ωB97M-V's solvation energy added: Hartree–Fock in quadruple zeta, MP2's correlation extrapolated from triple and quadruple zeta (both by PySCF), and Psi4's DLPNO-CCSD(T) less its local MP2 in triple zeta, with its normal cut-offs, but for a tight one on pairs and looser ones on triples. The bases are jun-cc-pV(n+d)Z for H, B to F and Al to Cl, cc-pwCVnZ for the d block, and aug-cc-pwCVnZ less its highest diffuse shell for the heavier p block, with core potentials from Cu on. The d block's outer cores and the heavier p block's d shells are correlated, and other cores are frozen. On 14 small reactions of ours, the local approximation was 0.014 eV (0.6% of their mean size) from canonical CCSD(T) on average, and at most 0.04 eV (3%), and bound every complex a little too weakly.", "charges_and_bond_orders": "Charges, Wiberg's bond orders (both in intrinsic atomic orbitals) and frontier levels are ωB97M-V's in SMD. Atoms are numbered by their lines in that point's own structure, and angles are in degrees.", "free_energies": "A free energy adds to each method's energy the zero-point and thermal terms of a rigid rotor and harmonic oscillator, with Grimme's free-rotor entropy for soft modes, at 1 mol/L. Each state is the lowest arrangement that was found for it, with no symmetry number or entropy of conformers, so values are for one bond. Changes of conformer and of hydrogen bonds, the moves of protons away from an intermediate's centre or within the reactants' and products' complexes, and a metal's uptake of water are all taken to be fast.", "barriers_and_rates": "The barrier is the largest rise in free energy along the path, from the separate reactants, their complex, or any intermediate that is reached before that rise's top. B3LYP-D4, with estimated thermal terms, judges which minima off the path are so reached. But where such a minimum seemed deep enough to raise the barrier, and its way in lay within about 30 kJ/mol of that top, ωB97M-V at 25 °C settles it for all methods. Every method's barrier is along the path that is lowest by ωB97M-V, which needn't be its own lowest. Rates are Eyring's, with no tunnelling or recrossing. The continuum is that of pure water at 25 °C at every temperature, which is a rough stand-in for a hot or concentrated bath, and its own entropy is counted in the energy. Bringing molecules together costs a gas's entropy here, so a barrier from the separate reactants probably grows too fast with temperature, by roughly 15 kJ/mol in 100 K, and these rates give no reliable activation energy."}, "known_errors": "These calculations missed their check against measurements, in every method. On 31 measured rates of molecules in water, ωB97M-V's barriers are 13 kJ/mol (17%) off on average, which is over a hundredfold in rate. It orders 49 of 53 clearly different pairs of molecules' rates rightly, but its differences are about as far off as the measured ones are large. Against 19 etch rates of Si, Ge and their compounds, each taken as one site's barrier, it's 27 kJ/mol (30%) off, and orders only 16 of 21 clear pairs rightly, so it doesn't predict selectivities. Its 22 activation energies are 30 kJ/mol (51%) too low on average. No molecule tested an oxidation, fluoride's attack on Si, or any bond of Si or Ge but Si–O, and nothing tested HfO₂, ZrO₂, a low-k film or any III–V compound but AlN. For Si–O bonds, ωB97M-V's barriers are 13 kJ/mol (19%) too high on average for four methylsiloxanes with H₃O⁺ and OH⁻, but 30 (30%) too low against six etch rates of silica. In our own tests, three new searches in place of the one, with an earlier and less thorough way of following them up, moved 102 barriers by 4 kJ/mol (6%) on average, 13 of them by over 10, and by at most 26. Converging and vibrating the structures again in a triple-zeta basis on every atom moved 21 smaller cases' barriers by 1.2 kJ/mol (1.4%) on average, and by at most 4. The forces leave out the grid's response. Adding it, on a finer grid, moved 34 structures' free energies by 0.3 kJ/mol on average (0.4% of a typical barrier), and by at most 3.", "separate_reactants": {"about": "The zero of every level is the cluster alone at 1 mol/L, and the etchant together with its waters at 1 mol/L, each in the continuum. That leaves out the coming together of HF and H₃O⁺ from a dilute bath, whose free energy is +21 kJ/mol by ωB97M-V at 1 mol/L, from three waters round each.", "cluster": {"centre": "Si3", "centre's_charge": 1.57, "centre's_neighbours": [{"atoms": "Si3–O6", "group": "O(Si), which leaves", "length_ang": 1.665, "bond_order": 0.71, "charge": -1.01, "hydrogen_bonds_accepted": 0}, {"atoms": "Si3–C2", "group": "CH(C)", "length_ang": 1.863, "bond_order": 0.8, "charge": -0.58, "angle_from_the_leaving_atom": 108}, {"atoms": "Si3–C4", "group": "CH₃", "length_ang": 1.864, "bond_order": 0.83, "charge": -0.91, "angle_from_the_leaving_atom": 109}, {"atoms": "Si3–C5", "group": "CH₃", "length_ang": 1.861, "bond_order": 0.84, "charge": -0.91, "angle_from_the_leaving_atom": 108}], "highest_filled_eV": -9.855, "lowest_empty_eV": 1.034, "imaginary_modes_counted_as_real_per_cm": ["19i"]}, "etchant_with_its_waters": {"molecules": "HF + H₃O⁺ + 3 H₂O", "highest_filled_eV": -12.274, "imaginary_modes_counted_as_real_per_cm": ["30i"]}}, "mechanism": "direct: no adduct of the new group was found to lie on the path", "lowest_path_found": [{"point": "the reactants' complex", "molecules": "Si₂C₄H₁₂O + HF + H₃O⁺ + 3 H₂O", "free_energy_at_25_C_kJ_per_mol": {"ωB97M-V": 27.1, "PBE0-D3(BJ)": 22.9, "r²SCAN-D4": 26.5, "LC-ωPBE-D3(BJ)": 26.2, "ωB97M-V in C-PCM": 29.9}, "energy_without_thermal_terms_by_ωB97M-V_kJ_per_mol": -36.3, "centre": "Si3", "centre's_charge": 1.55, "centre's_neighbours": [{"atoms": "Si3–O6", "group": "O(Si), which leaves", "length_ang": 1.693, "bond_order": 0.67, "charge": -0.98, "hydrogen_bonds_accepted": 1}, {"atoms": "Si3–C2", "group": "CH(C)", "length_ang": 1.862, "bond_order": 0.81, "charge": -0.58, "angle_from_the_leaving_atom": 107}, {"atoms": "Si3–C4", "group": "CH₃", "length_ang": 1.86, "bond_order": 0.85, "charge": -0.91, "angle_from_the_leaving_atom": 109}, {"atoms": "Si3–C5", "group": "CH₃", "length_ang": 1.855, "bond_order": 0.85, "charge": -0.9, "angle_from_the_leaving_atom": 107}]}, {"point": "saddle 1", "what": "Between the two ends of its descents, Si3–F8 forms, Si3–O6 breaks, H25 moves from F8 to O9, H27 moves from O9 to O12 and H28 moves from O10 to O6.", "unstable_mode_per_cm": "252i", "that_mode_mostly_changes": ["F8–H25", "O9–H25", "Si3–F8"], "free_energy_at_25_C_kJ_per_mol": {"ωB97M-V": 79.0, "PBE0-D3(BJ)": 84.4, "r²SCAN-D4": 83.7, "LC-ωPBE-D3(BJ)": 82.8, "ωB97M-V in C-PCM": 83.0}, "energy_without_thermal_terms_by_ωB97M-V_kJ_per_mol": 17.3, "centre": "Si3", "centre's_charge": 1.5, "centre's_neighbours": [{"atoms": "Si3–O6", "group": "OH(Si), which leaves", "length_ang": 1.872, "bond_order": 0.44, "charge": -0.85, "hydrogen_bonds_accepted": 0}, {"atoms": "Si3–C2", "group": "CH(C)", "length_ang": 1.873, "bond_order": 0.84, "charge": -0.56, "angle_from_the_leaving_atom": 96}, {"atoms": "Si3–C4", "group": "CH₃", "length_ang": 1.865, "bond_order": 0.87, "charge": -0.88, "angle_from_the_leaving_atom": 94}, {"atoms": "Si3–C5", "group": "CH₃", "length_ang": 1.864, "bond_order": 0.87, "charge": -0.89, "angle_from_the_leaving_atom": 96}, {"atoms": "Si3–F8", "group": "F", "length_ang": 2.206, "bond_order": 0.2, "charge": -0.58, "hydrogen_bonds_accepted": 1, "angle_from_the_leaving_atom": 178}], "other_changing_bonds": [{"atoms": "O6–H28", "length_ang": 1.084, "bond_order": 0.55}, {"atoms": "F8–H25", "length_ang": 1.162, "bond_order": 0.39}, {"atoms": "O9–H25", "length_ang": 1.186, "bond_order": 0.44}, {"atoms": "O10–H28", "length_ang": 1.387, "bond_order": 0.27}]}, {"point": "the products' complex", "molecules": "SiC₄H₉F + SiH₄O + H₃O⁺ + 3 H₂O", "free_energy_at_25_C_kJ_per_mol": {"ωB97M-V": 10.4, "PBE0-D3(BJ)": 11.8, "r²SCAN-D4": 15.0, "LC-ωPBE-D3(BJ)": 16.5, "ωB97M-V in C-PCM": 16.1}, "energy_without_thermal_terms_by_ωB97M-V_kJ_per_mol": -52.7, "centre": "Si3", "centre's_charge": 1.63, "centre's_neighbours": [{"atoms": "Si3–O6", "group": "OH(Si), which leaves", "length_ang": 5.03, "bond_order": 0, "charge": -0.88, "hydrogen_bonds_accepted": 1}, {"atoms": "Si3–C2", "group": "CH(C)", "length_ang": 1.858, "bond_order": 0.82, "charge": -0.59}, {"atoms": "Si3–C4", "group": "CH₃", "length_ang": 1.85, "bond_order": 0.85, "charge": -0.91}, {"atoms": "Si3–C5", "group": "CH₃", "length_ang": 1.852, "bond_order": 0.85, "charge": -0.92}, {"atoms": "Si3–F8", "group": "F", "length_ang": 1.664, "bond_order": 0.58, "charge": -0.57, "hydrogen_bonds_accepted": 1}]}], "barrier": {"at_25_C_kJ_per_mol": {"ωB97M-V": 79.0, "PBE0-D3(BJ)": 84.4, "r²SCAN-D4": 83.7, "LC-ωPBE-D3(BJ)": 82.8, "ωB97M-V in C-PCM": 83.0}, "range_over_the_methods_kJ_per_mol": 5.4, "that_range_as_percent_of_ωB97M-V's_barrier": 7, "by_ωB97M-V_it_runs": "from the separate reactants to saddle 1", "its_parts_by_ωB97M-V_kJ_per_mol": {"energy_in_a_vacuum": -39.8, "the_continuum": 57.1, "zero_point_energy": 6.2, "thermal_enthalpy": 0.4, "minus_T_times_entropy": 55.1}, "the_same_rise_by_the_structures'_B3LYP-D4_kJ_per_mol": 90.8}, "rates": [{"celsius": 25, "barrier_by_ωB97M-V_kJ_per_mol": 79.0, "log10_of_the_rate_per_second_with_1_mol_per_L_of_etchant_with_its_parts_together": {"ωB97M-V": -1.1, "PBE0-D3(BJ)": -2.0, "r²SCAN-D4": -1.9, "LC-ωPBE-D3(BJ)": -1.7, "ωB97M-V in C-PCM": -1.7}}, {"celsius": 80, "barrier_by_ωB97M-V_kJ_per_mol": 89.5, "log10_of_the_rate_per_second_with_1_mol_per_L_of_etchant_with_its_parts_together": {"ωB97M-V": -0.4, "PBE0-D3(BJ)": -1.2, "r²SCAN-D4": -1.1, "LC-ωPBE-D3(BJ)": -0.9, "ωB97M-V in C-PCM": -0.9}}], "net_reaction": {"about": "That bond's reaction with the neutral reagent, between separate molecules in the continuum with no explicit water, each at 1 mol/L but for water, which is pure. Against eight measured equilibria, ωB97M-V's net reactions are 28 kJ/mol (109%) too favourable for the four in which HF replaces a borate's OH, and 6 (47%) off on average for the rest. Against the NBS tables (Wagman et al., J. Phys. Chem. Ref. Data 11, Suppl. 2, 1982), ωB97M-V in SMD hydrates a lone HF 14 kJ/mol (43%) too weakly, and a water 4 kJ/mol (16%) too strongly, which by itself makes the side with HF too high.", "smiles": "C=C[Si](C)(C)O[SiH3] + F >> C=C[Si](C)(C)F + O[SiH3]", "free_energy_at_25_C_kJ_per_mol": {"ωB97M-V": -35.5, "PBE0-D3(BJ)": -32.3, "r²SCAN-D4": -36.8, "LC-ωPBE-D3(BJ)": -31.6, "CCSD(T)": -32.7, "ωB97M-V in C-PCM": -31.7}, "energy_without_thermal_terms_by_ωB97M-V_kJ_per_mol": -29.9}, "starts_in_the_search": 8976, "series": ["Si(CH₃)₂R–OSiH₃, in which what changes is the group R on the centre", "Si(CH=CH₂)(CH₃)₂–OSiH₃ with each etchant"], "structures_ang": {"the separate cluster": ["C 1.241 -2.207 -0.353", "C 0.340 -1.697 0.502", "Si -0.519 -0.058 0.290", "C -0.169 1.046 1.750", "C -2.348 -0.296 0.045", "O 0.083 0.654 -1.090", "Si 1.341 1.527 -1.674", "H 1.537 -1.676 -1.266", "H 1.724 -3.177 -0.188", "H 0.091 -2.290 1.395", "H -0.682 2.016 1.641", "H -0.524 0.575 2.683", "H 0.912 1.236 1.856", "H -2.858 0.675 -0.070", "H -2.552 -0.905 -0.850", "H -2.788 -0.811 0.916", "H 1.604 1.104 -3.071", "H 1.006 2.973 -1.659", "H 2.562 1.310 -0.857"], "the reactants' complex": ["C -2.369 -0.446 0.616", "C -1.747 0.676 1.017", "Si 0.030 0.769 1.563", "C 0.141 1.309 3.340", "C 1.027 1.854 0.437", "O 0.656 -0.799 1.438", "Si 0.796 -2.054 2.525", "F 2.566 0.178 -2.412", "O -0.654 -2.086 -2.312", "O 1.406 -1.603 -0.980", "O 0.828 1.541 -3.281", "O -1.498 0.502 -2.400", "H -3.426 -0.457 0.323", "H -1.846 -1.407 0.561", "H -2.336 1.604 1.049", "H -0.296 2.316 3.448", "H 1.189 1.355 3.677", "H -0.414 0.630 4.009", "H 2.083 1.882 0.749", "H 0.632 2.884 0.465", "H 0.978 1.499 -0.603", "H 1.866 -1.755 3.504", "H 1.141 -3.259 1.739", "H -0.489 -2.250 3.234", "H 0.525 -1.836 -1.516", "H -1.291 -2.636 -1.829", "H -1.081 -1.197 -2.405", "H -1.697 0.655 -1.457", "H 1.892 -0.887 -1.494", "H 1.141 -1.239 -0.083", "H 1.791 0.790 -2.821", "H 0.806 1.507 -4.252", "H -0.053 1.193 -2.970", "H -2.298 0.769 -2.881"], "saddle 1": ["C -0.717 -2.276 0.597", "C 0.208 -1.336 0.856", "Si 1.027 -0.215 -0.401", "C 0.643 1.609 -0.434", "C 2.555 -0.835 -1.270", "O -0.156 -0.611 -1.796", "Si 0.009 -1.502 -3.229", "F 2.371 0.241 1.287", "O 1.433 1.354 3.129", "O -2.417 0.321 -1.444", "O -2.503 0.449 1.266", "O -0.954 2.262 2.681", "H -1.116 -2.920 1.390", "H -1.117 -2.451 -0.406", "H 0.543 -1.245 1.896", "H 0.763 1.976 -1.466", "H 1.293 2.196 0.226", "H -0.402 1.784 -0.139", "H 2.729 -0.261 -2.194", "H 3.443 -0.737 -0.633", "H 2.451 -1.899 -1.541", "H 0.986 -0.827 -4.107", "H 0.460 -2.866 -2.890", "H -1.338 -1.512 -3.834", "H 1.898 0.782 2.200", "H -1.522 1.646 2.157", "H 0.489 1.685 2.930", "H -1.143 -0.190 -1.642", "H -2.546 0.441 -0.466", "H -2.481 1.208 -1.834", "H -1.994 -0.375 1.383", "H -3.360 0.286 1.694", "H -0.900 3.072 2.150", "H 1.366 0.746 3.884"], "the products' complex": ["C -1.203 -2.374 0.667", "C -0.656 -2.440 -0.560", "Si 0.970 -1.666 -1.017", "C 1.737 -0.737 0.387", "C 2.101 -2.883 -1.838", "O -0.657 2.135 1.847", "Si -0.935 1.248 3.223", "F 0.623 -0.533 -2.185", "O 0.485 2.198 -1.755", "O -2.968 -0.026 -0.922", "O -1.765 2.183 -0.467", "O 1.639 2.795 0.739", "H -0.732 -1.812 1.481", "H -2.143 -2.881 0.913", "H -1.180 -3.030 -1.326", "H 2.631 -0.191 0.044", "H 2.044 -1.433 1.185", "H 1.031 -0.011 0.816", "H 2.389 -3.671 -1.123", "H 3.019 -2.389 -2.195", "H 1.605 -3.364 -2.697", "H -0.054 0.056 3.267", "H -2.355 0.836 3.165", "H -0.694 2.074 4.432", "H 0.588 2.756 -2.542", "H -3.181 -0.150 -1.862", "H -0.929 2.222 -1.046", "H -1.420 2.144 0.494", "H -2.377 -0.768 -0.693", "H 0.274 2.370 1.544", "H 0.633 1.277 -2.049", "H -2.245 1.294 -0.669", "H 2.354 2.168 0.928", "H 1.371 2.603 -0.187"]}, "run_times": ["search by a learned potential (OrbMol-v2) plus a model of solvation (34 atoms): 900 s on 32 vCPUs (AMD EPYC).", "convergence of saddles, with the descents to their ends, by B3LYP-D4 in C-PCM water, in PySCF (34 atoms): 1,235 s on 8 vCPUs (AMD EPYC).", "relaxation of the lowest candidates by B3LYP-D4 in C-PCM water, in PySCF, 2 runs (34 atoms): 582 to 796 s each on 8 vCPUs (AMD EPYC).", "vibrations by B3LYP-D4 in C-PCM water, in PySCF, 3 runs (34 atoms): 769 to 858 s each on 32 vCPUs (AMD EPYC, Intel Xeon).", "search by a learned potential (OrbMol-v2) plus a model of solvation, 3 runs (15 to 19 atoms): 26 to 392 s each on 16 vCPUs (AMD EPYC, Intel Xeon).", "relaxation of the lowest candidates by B3LYP-D4 in C-PCM water, in PySCF, 5 runs (2 to 19 atoms): 12 to 236 s each on 4 vCPUs (AMD EPYC, Intel Xeon).", "vibrations by B3LYP-D4 in C-PCM water, in PySCF (19 atoms): 203 s on 16 vCPUs (Intel Xeon).", "vibrations by B3LYP-D4 in C-PCM water, in PySCF, 4 runs (2 to 15 atoms): 7 to 311 s each on 4 vCPUs (AMD EPYC, Intel Xeon).", "search by a learned potential (OrbMol-v2) plus a model of solvation, 2 runs (2 to 6 atoms): 11 to 18 s each on 4 vCPUs (AMD EPYC).", "def2-TZVPD single points in PySCF, in four functionals in SMD water, and in ωB97M-V also in C-PCM and a vacuum, 3 runs (34 atoms): 653 to 843 s each on 8 vCPUs (AMD EPYC).", "def2-TZVPD single points in PySCF, in four functionals in SMD water, and in ωB97M-V also in C-PCM and a vacuum, 5 runs (2 to 19 atoms): 11 to 569 s each on 4 vCPUs (AMD EPYC)."]}